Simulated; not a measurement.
{"formula": "Rh5Ga4Sn", "space_group": "P4/mmm", "property": "optical response and colour of a metal", "method": {"name": "r²SCAN", "program": "dft", "known_error": "In our tests on 21 metals, its reflectance near 633 nm missed the measured one by 4 percentage points in the median, but by 19 to 28 in copper, TiN and AuAl₂, and in an earlier test by 38 in VN."}, "notes": ["The spectrum is that of independent particles, without local fields or spin–orbit coupling. The free electrons' damping isn't calculated, but taken as 0.1 eV. The transitions between bands are smeared by 0.1 eV, and their lifetimes, which would smooth peaks and dips, are left out.", "A reflectance is a flat surface's at normal incidence, and the colour is that of its mirror reflection in daylight. They and ε are means over polarisations. The film is free-standing and has that mean ε, and the sunlight is AM1.5G. The sphere is far smaller than the wavelength, and a value for a range is a mean over photon energy.", "The lowest plasmon is taken as the first energy at which ε₁ rises through zero with an ε₂ under 2, or under 5 if that zero is sharp. The strongest peak of energy loss can lie far higher. Over 8 eV ε₁ often grazes zero, so the plasmon can be many eV wide, and another zero could have counted. Its energy hasn't been tested against measurement."], "structure": {"cell": {"a": 2.997, "c": 15.841}, "sites": [["Rh", "1a", 0, 0, 0], ["Rh", "2g", 0, 0, 0.1893], ["Rh", "2g", 0, 0, 0.3815], ["Ga", "2h", 0.5, 0.5, 0.0955], ["Ga", "2h", 0.5, 0.5, 0.2873], ["Sn", "1d", 0.5, 0.5, 0.5]], "relaxed_in": "r²SCAN", "starting_structure": "a calculated one from the Alexandria database"}, "values": {"unscreened_plasma_energy_of_free_electrons_eV": 4.16, "least_unscreened_plasma_energy_over_polarisations_eV": 4.1, "polarisation_of_plasmon_and_onset": "none, as they are those of the mean ε", "lowest_plasmon_eV": 19.3, "interband_onset_eV": null, "reflectance_percent": {"450 nm": 47, "550 nm": 48, "633 nm": 45, "650 nm": 46}, "permittivity_at_633_nm": {"ε1": 3.3, "ε2": 15}, "interband_ε2": {"0.5 eV": 60, "0.75 eV": 38, "1 eV": 27, "1.25 eV": 25, "1.5 eV": 19, "2 eV": 15, "3 eV": 12, "5 eV": 5.4}, "colour_CIELAB": {"L*": 74, "a*": -2, "b*": 0, "C*": 2}, "sunlight_absorbed_by_an_opaque_piece_percent": 45, "daylight_through_a_10_nm_film_percent": 27, "width_of_hyperbolic_range_eV": 0.0, "absorption_of_a_small_sphere_in_water_um2_per_um3": {"400 to 700 nm": 16, "700 to 1350 nm": 6.4}, "mean_interband_ε2_from_800_to_2500_nm": 31}, "ground_state": {"method": "r²SCAN", "program": "dft", "energy_above_hull_meV_per_atom": 44, "magnetic_order": "none"}, "notes_on_the_results": {"notes": ["The free electrons' plasma energy is 4.16 eV (4.1 across c and 4.3 along c). The mean ε₁ first rises through zero at 1.76 eV, but with an ε₂ of 16 that is too damped to count as a plasmon. The lowest zero that is sharp, or has little loss, is the plasmon at 19.30 eV.", "Up to 8 eV, the mean ε₂ of the transitions between bands has a local peak of 12 at 6.2 eV. It is already over 1 at 0.3 eV, the lowest energy that is looked at, so no onset is given. A clear window, in which it stays under 1 just above the plasmon, is looked for only where the plasmon lies under 5 eV.", "At 633 nm, depending on the polarisation, it reflects 47% across c and 42% along c, a contrast of 5 points.", "Between 0.5 and 5 eV, a small sphere of it in water absorbs with its most prominent peak at 4.28 eV, where its cross-section for each volume is 48 μm² per μm³ and ε is −0.52 + 7.4i for the polarisation that absorbs most. The sphere's plasmon needs ε₁ near −3.5 and a small ε₂.", "From 2.50 eV to 3.29 eV, ε₁ is negative for one polarisation and positive for another, and that is the widest of several such stretches. But to count as hyperbolic it has to be larger in size than ε₂ in both, and no such range is 0.05 eV wide. Within that stretch it comes nearest at 2.60 eV, where ε is 1.4 + 15i across c and −0.89 + 15i along c."]}, "run_times": {"this_property": ["r²SCAN single point with independent-particle optics (10 atoms, 400 k-points, 148 bands, k·p interpolation between the k-points): 2.2 min on 4 vCPUs (AMD EPYC)."]}}